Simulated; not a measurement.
{"formula": "Na3EuTi2Nb2O12", "space_group": "P1", "property": "refractive index and optical absorption", "method": {"name": "r²SCAN by independent particles, moved to HSE06's gap, without excitons, local fields, phonons or spin–orbit coupling", "program": "dft", "known_error": "We have no test on magnets, and in our tests on 54 other crystals with direct gaps over 1.2 eV, it missed the refractive index measured below the gap by 3% on average."}, "notes": ["Spin–orbit coupling, which is left out, splits a partly filled f shell, and may change the gap and this spectrum markedly.", "The onsets share the error of HSE06's gap. We have no test on trivalent europium, whose empty 4f level may set the gap, and in our tests on three chalcogenides of divalent europium, whose gaps start from 4f levels, HSE06 was 1 to 1.5 eV narrower than the measured gap.", "Coordinates of k are in the reciprocal axes of the conventional cell.", "The remaining notes are on the crystal's structure and ground state.", "r²SCAN puts Eu's filled 4f levels too high, which narrows the gap of a compound of divalent Eu or closes it, and its volume can be 5% too small. It also binds trivalent Eu too weakly, by about 0.6 eV for each Eu atom beyond its usual error, in our test against measurement.", "Beside the open 4f shell of trivalent Ce, Eu or Yb, the gap in r²SCAN usually opens at the 4f levels, and was 4 to 8 times too narrow in our tests on five oxides.", "r²SCAN can choose the wrong magnetic order, or give one to a crystal that really has none."], "caution": "Some of these results are doubtful; see the notes after them.", "values": {"refractive_index_at_long_wavelengths": 2.09, "electronic_permittivity": 4.36, "refractive_index_at_589_nm": 2.15, "refractive_index_at_589_nm_by_polarisation": {"at 27° from b": 2.11, "along c": 2.15, "at 27° from a": 2.18}, "birefringence_at_long_wavelengths": 0.069, "birefringence_at_589_nm": 0.078, "abbe_number": 23, "onset_of_direct_absorption_at_1_per_μm_eV": 3.19, "onset_above_band_gap_eV": 0.15, "onset_of_direct_absorption_at_10_per_μm_eV": 5.85, "direct_absorption_at_589_nm_per_μm": 0, "efficiency_of_an_ideal_solar_cell_0.5_μm_thick_by_direct_absorption_percent": 3.0}, "structure": {"cell": {"a": 5.433, "b": 5.499, "c": 7.726, "alpha": 90, "beta": 89.92, "gamma": 90.04}, "sites": [["Na", "1a", 0, 0, 0], ["Na", "1a", 0.003, 0.9496, 0.5017], ["Na", "1a", 0.4897, 0.4885, 0.0032], ["Eu", "1a", 0.4909, 0.4405, 0.5022], ["Ti", "1a", -0.0084, 0.4694, 0.2575], ["Ti", "1a", 0.5057, 0.969, 0.7506], ["Nb", "1a", -0.0067, 0.4765, 0.7616], ["Nb", "1a", 0.5022, 0.9701, 0.24], ["O", "1a", 0.0493, 0.4651, 0.0041], ["O", "1a", 0.204, 0.2157, 0.2993], ["O", "1a", 0.2047, 0.2144, 0.7032], ["O", "1a", 0.2875, 0.6972, 0.2897], ["O", "1a", 0.2888, 0.6998, 0.7137], ["O", "1a", 0.4238, 0.9953, 0.999], ["O", "1a", 0.5576, 0.0038, 0.5032], ["O", "1a", 0.6889, 0.2929, 0.7682], ["O", "1a", 0.6918, 0.2945, 0.2364], ["O", "1a", 0.7816, 0.7888, 0.7869], ["O", "1a", 0.7856, 0.786, 0.2131], ["O", "1a", 0.9127, 0.5212, 0.4994]], "relaxed_in": "r²SCAN", "starting_structure": "a calculated one from the Materials Project"}, "ground_state": {"method": "r²SCAN", "program": "dft", "energy_above_hull_meV_per_atom": 11, "magnetic_order": "ferromagnetic", "kind_of_order_is_decided_in_this_method": false}, "notes_on_the_results": {"notes": ["Every transition is moved up by 2.40 eV, which makes the least direct gap 3.04 eV, as in HSE06. That is also its band gap.", "The transition across r²SCAN's least direct gap, at the zone-boundary point k = (0.5, −0.5, 0), is forbidden or nearly so: its Kane energy 2|p|²/m is under 0.01 eV. The first transition at that point whose mean Kane energy is 1 eV or more lies 2.98 eV higher.", "The polarisations' onsets lie close together: their spread, from where one reaches 1 per μm to where all do, is 0.02 eV.", "Up to 10 eV, the mean ε₂, smoothed by 0.1 eV, has peaks of 0.85 at 3.5 eV and 7.9 at 7.7 eV.", "Sunlight (AM1.5G) offers 1.6 mA/cm² above the band gap of 3.04 eV, of which a film 500 nm thick on a mirror, with no reflection at its front, absorbs 1.2. With only the radiative loss of a perfect absorber with that gap, a film's efficiency would be 3.0%. That is as uncertain as the absorption near the edge.", "The shift exceeds the gap that it corrects, so the strength of the absorption near the edge is uncertain. Where that absorption is strong, the index is uncertain too, even at long wavelengths. In a magnet one shift for all transitions is crude, and those within an ion's own shell, which colour many such crystals, are missing. r²SCAN misplaces the f levels of Eu, so the transitions from or to them are unreliable.", "The remaining notes are on the crystal's structure and ground state.", "Its Eu has a moment of about 6 μB, which marks it as trivalent, or nearly so. The real trivalent ion has no moment in its ground state, since its orbital moment, which is left out here, cancels its spin. r²SCAN also puts its one empty majority-spin 4f level at or just above the Fermi level, which closes any real gap or makes it far too narrow.", "The magnetic order is undecided, since the lowest states are too close to rank with confidence."]}, "run_times": {"this_property": ["HSE06 single point with band energies (20 atoms, 32 k-points, bands at 3 k-points, spin-polarised): 74 s on 16 vCPUs (Intel Xeon).", "r²SCAN single point with independent-particle optics (20 atoms, 196 k-points, 172 bands, k·p interpolation between the k-points, spin-polarised): 3.1 min on 16 vCPUs (Intel Xeon).", "r²SCAN single point with independent-particle optics (20 atoms, 196 k-points, 1 k-point for the optics, 58 empty bands, spin-polarised): 1.7 min on 16 vCPUs (AMD EPYC).", "Together these used 97 vCPU-minutes."]}}